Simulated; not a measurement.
{"material": "amorphous AlTaO₄ on Ge₇Sn", "family": "amorphous insulators on silicon, germanium and other cubic channels", "design": {"channel": "Ge7Sn", "host": "Al", "guest": "Ta", "share": 0.5, "nitrogen": 0}, "what": "one cell of amorphous AlTaO₄", "formula": "Al18Ta18O72", "method": "Quenched from the melt with the learned potential PET-MAD, which also gave the vibrations, and relaxed with its cell in r²SCAN (our DFT code). The gap with vibrations is from one snapshot, so its difference from the gap at rest is noisy. A gap is at Γ. It passes over one filled level for every 20 anions, and up to as many empty ones that are spread over fewer than ten atoms. The optical permittivity is from r²SCAN in VASP.", "check_against_measurements": {"summary": "This method failed its check, against internal photoemission from one group on 12 channels and photoemission from seven groups on silicon. Between channels, a change in the insulator's conduction edge over the channel's valence edge was 0.68 eV off (root mean square), where 0.5 was allowed and predicting no change gives 0.70. A change of insulator was 0.69 eV off for electrons, against 0.64, and 0.87 for holes, against 0.92. Without silica, both were about twice as far off as predicting no change. Against internal photoemission, the conduction edges of insulators other than silica lay 0.5 eV too low on silicon, on average, and 0.5 eV too high on germanium. Barriers for holes were 0.7 eV too high on average, and Al₂O₃'s and HfO₂'s on silicon 0.9 to 2.3 eV too high. Nine of the alloy channels weren't compared, SiGe among them. The channel's gap, which the barrier for electrons subtracts, is unchecked, as are the density, the permittivity and the bonds.", "properties": {}}, "caveats": ["By our own rule, a cell is partly crystallised if its cations' strongest Bragg peak is over half a perfect crystal's. Glassy ones have 0.15 to 0.4 of it, and some lie between.", "The hybrid's gaps of these glasses can miss those of real films by about 2 eV either way. Silica's is 9.9 eV against a measured 8.9 (Afanas'ev and Stesmans, 2000)."], "quench_ps": 14.1, "partly_crystallised": false, "density_g_cm3": 5.357, "optical_permittivity_zz": 3.327, "gap_ev": {"r2scan": 4.18, "hse06": 5.302, "dielectric_dependent_pbe0": 6.562, "dielectric_dependent_pbe0_with_vibrations": 6.392}, "cations": {"Al": {"anions_around": 4.5, "median_bond_angstrom": 1.803}, "Ta": {"anions_around": 5.778, "median_bond_angstrom": 1.987}}, "largest_force_left_ev_angstrom": 0.031, "structure_from_learned_potential": {"lattice_angstrom": [[11.516, 0.0, 0.0], [0.0, 11.516, 0.0], [0.0, 0.0, 11.516]], "sites_fractional": [["O", 0.1607, 0.4104, 0.6512], ["Al", 0.3153, 0.1116, 0.3319], ["O", 0.9389, 0.7158, 0.9329], ["O", 0.9728, 0.2973, 0.7113], ["Ta", 0.4337, 0.4673, 0.8978], ["Al", 0.357, 0.6549, 0.7383], ["O", 0.0786, 0.8529, 0.2341], ["O", 0.969, 0.0907, 0.8413], ["Al", 0.9708, 0.494, 0.4074], ["O", 0.7767, 0.8771, 0.599], ["O", 0.0439, 0.6519, 0.1734], ["O", 0.1467, 0.6675, 0.9829], ["Ta", 0.2795, 0.003, 0.0593], ["O", 0.091, 0.0052, 0.05], ["O", 0.0475, 0.6254, 0.405], ["O", 0.143, 0.0054, 0.6577], ["Al", 0.1639, 0.7469, 0.1324], ["Al", 0.7578, 0.1591, 0.1316], ["O", 0.5821, 0.8288, 0.7716], ["O", 0.4227, 0.132, 0.7588], ["O", 0.8906, 0.0669, 0.1903], ["O", 0.0459, 0.0364, 0.3901], ["O", 0.6664, 0.6703, 0.4549], ["O", 0.3218, 0.5068, 0.7698], ["O", 0.5935, 0.2366, 0.137], ["Al", 0.2271, 0.3763, 0.7909], ["Ta", 0.721, 0.4985, 0.8631], ["O", 0.5241, 0.4832, 0.0429], ["O", 0.8661, 0.4675, 0.8015], ["O", 0.9215, 0.4858, 0.5527], ["O", 0.8129, 0.7747, 0.3284], ["O", 0.7632, 0.6504, 0.1285], ["O", 0.1873, 0.2168, 0.7901], ["Ta", 0.4023, 0.072, 0.6124], ["Ta", 0.832, 0.4505, 0.166], ["Ta", 0.0418, 0.0282, 0.2179], ["O", 0.7896, 0.9945, 0.382], ["O", 0.9881, 0.8331, 0.4533], ["O", 0.3533, 0.3252, 0.8735], ["O", 0.8607, 0.9272, 0.9286], ["Ta", 0.2374, 0.3391, 0.5146], ["O", 0.123, 0.434, 0.889], ["Al", 0.5706, 0.7406, 0.9031], ["O", 0.243, 0.2498, 0.3542], ["O", 0.3266, 0.458, 0.4513], ["O", 0.4579, 0.1227, 0.3067], ["O", 0.7031, 0.6575, 0.9054], ["O", 0.0454, 0.6137, 0.7411], ["Ta", 0.9913, 0.4696, 0.6939], ["Al", 0.5478, 0.8566, 0.1136], ["O", 0.773, 0.1616, 0.985], ["Ta", 0.8902, 0.9521, 0.4963], ["Ta", 0.8126, 0.7735, 0.0091], ["Al", 0.0885, 0.718, 0.8453], ["O", 0.4827, 0.7213, 0.0666], ["O", 0.5544, 0.4593, 0.4829], ["Ta", 0.5895, 0.5888, 0.571], ["Ta", 0.1161, 0.5118, 0.0299], ["O", 0.2621, 0.8427, 0.0666], ["Al", 0.1446, 0.0521, 0.5092], ["O", 0.5075, 0.6185, 0.2921], ["O", 0.3504, 0.9334, 0.6694], ["Ta", 0.6519, 0.9392, 0.6805], ["Ta", 0.4097, 0.5924, 0.144], ["O", 0.6703, 0.0328, 0.1811], ["O", 0.5795, 0.4164, 0.8342], ["O", 0.3523, 0.2373, 0.5698], ["Ta", 0.6899, 0.6547, 0.2841], ["Al", 0.4533, 0.484, 0.3714], ["O", 0.435, 0.4262, 0.2313], ["O", 0.2909, 0.0414, 0.4674], ["Al", 0.8154, 0.0683, 0.8843], ["O", 0.4533, 0.9787, 0.1089], ["O", 0.4663, 0.6388, 0.8521], ["O", 0.2765, 0.6576, 0.1991], ["Ta", 0.0472, 0.158, 0.7053], ["Al", 0.5307, 0.1027, 0.1804], ["O", 0.5559, 0.0217, 0.576], ["Al", 0.2236, 0.9087, 0.761], ["Al", 0.0117, 0.9649, 0.9237], ["Al", 0.319, 0.1627, 0.8688], ["O", 0.8081, 0.2958, 0.1839], ["O", 0.3171, 0.5215, 0.0167], ["O", 0.243, 0.7495, 0.768], ["O", 0.9352, 0.0707, 0.5995], ["Al", 0.7562, 0.9176, 0.2494], ["O", 0.6702, 0.476, 0.2338], ["O", 0.0976, 0.394, 0.4273], ["Ta", 0.9762, 0.7285, 0.3081], ["O", 0.1235, 0.1985, 0.5533], ["O", 0.9677, 0.4052, 0.275], ["O", 0.684, 0.5599, 0.6944], ["O", 0.7492, 0.4422, 0.0119], ["Al", 0.5671, 0.3841, 0.1565], ["O", 0.7185, 0.0503, 0.7689], ["O", 0.6452, 0.8462, 0.9939], ["O", 0.6291, 0.8155, 0.2376], ["O", 0.2322, 0.042, 0.2208], ["O", 0.0715, 0.1958, 0.1958], ["O", 0.849, 0.5665, 0.3134], ["O", 0.3349, 0.1555, 0.0216], ["Ta", 0.1168, 0.3279, 0.2686], ["O", 0.0853, 0.8704, 0.8355], ["O", 0.4492, 0.6569, 0.6152], ["O", 0.8561, 0.8555, 0.1409], ["O", 0.9631, 0.4736, 0.0578], ["O", 0.2663, 0.0053, 0.8832], ["O", 0.1808, 0.4217, 0.1562]]}, "structure_after_r2scan": {"lattice_angstrom": [[11.518, 0.069, 0.067], [0.069, 11.484, -0.077], [0.067, -0.077, 11.47]], "sites_fractional": [["O", 0.1594, 0.4095, 0.6529], ["Al", 0.3145, 0.1116, 0.329], ["O", 0.9407, 0.7155, 0.9337], ["O", 0.9704, 0.2988, 0.7113], ["Ta", 0.4336, 0.4648, 0.8975], ["Al", 0.3584, 0.6524, 0.7386], ["O", 0.0785, 0.8526, 0.2303], ["O", 0.9675, 0.0902, 0.8409], ["Al", 0.9701, 0.495, 0.4091], ["O", 0.7792, 0.8768, 0.6005], ["O", 0.0488, 0.6506, 0.169], ["O", 0.1503, 0.6708, 0.9808], ["Ta", 0.2791, 0.0032, 0.0553], ["O", 0.0919, 0.0044, 0.0482], ["O", 0.0472, 0.6254, 0.401], ["O", 0.1403, 0.0034, 0.6547], ["Al", 0.167, 0.7505, 0.1301], ["Al", 0.7575, 0.1609, 0.1333], ["O", 0.5833, 0.8233, 0.7723], ["O", 0.4218, 0.1284, 0.7542], ["O", 0.8909, 0.0703, 0.1906], ["O", 0.0449, 0.0381, 0.3888], ["O", 0.6694, 0.6689, 0.4579], ["O", 0.3223, 0.505, 0.7693], ["O", 0.593, 0.2379, 0.1359], ["Al", 0.2256, 0.3775, 0.7927], ["Ta", 0.7197, 0.4932, 0.8663], ["O", 0.5255, 0.4853, 0.0417], ["O", 0.868, 0.4706, 0.8067], ["O", 0.9195, 0.4879, 0.5545], ["O", 0.8113, 0.7774, 0.3306], ["O", 0.7643, 0.6515, 0.1296], ["O", 0.1852, 0.2173, 0.7909], ["Ta", 0.4028, 0.0679, 0.6065], ["Ta", 0.8318, 0.4498, 0.1688], ["Ta", 0.0411, 0.0298, 0.2176], ["O", 0.7888, 0.9986, 0.3839], ["O", 0.9896, 0.8354, 0.4493], ["O", 0.3511, 0.3238, 0.8728], ["O", 0.8599, 0.928, 0.9302], ["Ta", 0.2384, 0.3384, 0.5138], ["O", 0.1215, 0.4391, 0.891], ["Al", 0.5711, 0.7371, 0.9044], ["O", 0.2426, 0.2503, 0.353], ["O", 0.328, 0.4574, 0.4532], ["O", 0.4572, 0.1242, 0.3055], ["O", 0.7037, 0.6532, 0.9071], ["O", 0.0458, 0.6158, 0.7386], ["Ta", 0.9914, 0.4713, 0.6944], ["Al", 0.5472, 0.8563, 0.1144], ["O", 0.7755, 0.1651, 0.9866], ["Ta", 0.8888, 0.9536, 0.4966], ["Ta", 0.8127, 0.7731, 0.0107], ["Al", 0.0914, 0.7182, 0.844], ["O", 0.4861, 0.72, 0.0673], ["O", 0.5576, 0.4565, 0.4807], ["Ta", 0.5923, 0.5844, 0.5724], ["Ta", 0.1144, 0.5173, 0.0351], ["O", 0.2683, 0.8426, 0.0627], ["Al", 0.1443, 0.0506, 0.5071], ["O", 0.5049, 0.6228, 0.2977], ["O", 0.3483, 0.9311, 0.6634], ["Ta", 0.6511, 0.9362, 0.6828], ["Ta", 0.4107, 0.5932, 0.1465], ["O", 0.6712, 0.0347, 0.1818], ["O", 0.5794, 0.4087, 0.8362], ["O", 0.3524, 0.2352, 0.5678], ["Ta", 0.6874, 0.6579, 0.2872], ["Al", 0.4546, 0.4862, 0.3733], ["O", 0.4374, 0.4297, 0.2313], ["O", 0.2904, 0.0393, 0.4629], ["Al", 0.8135, 0.0687, 0.8845], ["O", 0.4545, 0.98, 0.1075], ["O", 0.4661, 0.6358, 0.8525], ["O", 0.2776, 0.6631, 0.201], ["Ta", 0.0462, 0.1591, 0.7053], ["Al", 0.5306, 0.1045, 0.1778], ["O", 0.5573, 0.0151, 0.5736], ["Al", 0.2218, 0.9074, 0.7567], ["Al", 0.0099, 0.9654, 0.9232], ["Al", 0.318, 0.1617, 0.8657], ["O", 0.8038, 0.2966, 0.1912], ["O", 0.3179, 0.5219, 0.0197], ["O", 0.2436, 0.7486, 0.7662], ["O", 0.9323, 0.0733, 0.5994], ["Al", 0.7547, 0.919, 0.2519], ["O", 0.6687, 0.4813, 0.236], ["O", 0.0985, 0.3958, 0.4282], ["Ta", 0.9751, 0.7289, 0.3066], ["O", 0.1236, 0.1979, 0.5533], ["O", 0.9654, 0.4034, 0.2789], ["O", 0.6825, 0.5498, 0.6968], ["O", 0.7479, 0.4388, 0.0163], ["Al", 0.5706, 0.387, 0.1541], ["O", 0.7135, 0.0489, 0.7728], ["O", 0.646, 0.8449, 0.9945], ["O", 0.627, 0.8179, 0.24], ["O", 0.2314, 0.0419, 0.2186], ["O", 0.0719, 0.1963, 0.1937], ["O", 0.85, 0.5699, 0.3131], ["O", 0.338, 0.1536, 0.0186], ["Ta", 0.1159, 0.3289, 0.2677], ["O", 0.0835, 0.8704, 0.8326], ["O", 0.4504, 0.6526, 0.6142], ["O", 0.8566, 0.8566, 0.1429], ["O", 0.9628, 0.4713, 0.0616], ["O", 0.2651, 0.0048, 0.879], ["O", 0.1809, 0.4231, 0.1569]]}, "run_times": ["r²SCAN and HSE06 on the channel's crystal in our DFT code (8 atoms): 55 s on 16 vCPUs (Intel Xeon).", "melt, quench and vibrations of the glass with PET-MAD, 6 runs (108 atoms): 1,697 to 1,790 s each on 4 vCPUs (AMD EPYC).", "r²SCAN relaxation of the glass in our DFT code, 6 runs (108 atoms): 125 to 575 s each on 16 vCPUs (AMD EPYC).", "levels of the glass in our DFT code, once with HSE06 and twice with dielectric-dependent PBE0, 6 runs (108 atoms): 189 to 618 s each on 16 vCPUs (AMD EPYC, Intel Xeon).", "melt and quench of the insulator on the channel with PET-MAD, 10 runs (242 atoms): 576 to 2,138 s each on 16 vCPUs (AMD EPYC, Intel Xeon).", "r²SCAN relaxation of the stack in our DFT code, 10 runs (242 atoms): 226 to 485 s each on 16 vCPUs (AMD EPYC, Intel Xeon)."]}